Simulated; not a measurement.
{"formula": "Rb2MnSnCl6", "space_group": "Fm-3m", "property": "refractive index and optical absorption", "method": {"name": "r²SCAN+U+rVV10 by independent particles, moved to HSE06's gap, without excitons, local fields, phonons or spin–orbit coupling", "program": "dft", "known_error": "We have no test on magnets, and in our tests on 54 other crystals with direct gaps over 1.2 eV, it missed the refractive index measured below the gap by 3% on average."}, "notes": ["In a magnet one shift for all transitions is crude, and those within an ion's own shell, which colour many such crystals, are missing. Its magnetic order, with its orbitals, has less symmetry than the given structure, and so adds to any difference between polarisations. Domains, or warmth, would average that part out.", "The onsets share the error of HSE06's gap. We have no test on such magnets, and in our tests on 44 magnetic insulators of 3d metals HSE06 missed the measured gap by 0.7 eV on average.", "The remaining notes are on the crystal's structure and ground state.", "In our tests on five chlorides and bromides, the gap in r²SCAN with a U was up to 1.5 eV too narrow.", "r²SCAN+U+rVV10 can choose the wrong magnetic order, or give one to a crystal that really has none."], "caution": "Some of these results are doubtful; see the notes after them.", "values": {"refractive_index_at_long_wavelengths": 1.88, "electronic_permittivity": 3.53, "refractive_index_at_589_nm": 1.95, "abbe_number": 16, "onset_of_direct_absorption_at_1_per_μm_eV": 3.6, "onset_above_band_gap_eV": 0.26, "onset_of_direct_absorption_at_10_per_μm_eV": 4.0, "direct_absorption_at_589_nm_per_μm": 0, "efficiency_of_an_ideal_solar_cell_0.5_μm_thick_by_direct_absorption_percent": 1.0}, "structure": {"cell": {"a": 10.526}, "sites": [["Rb", "8c", 0.25, 0.25, 0.25], ["Mn", "4a", 0, 0, 0], ["Sn", "4b", 0.5, 0.5, 0.5], ["Cl", "24e", 0.238, 0, 0]], "relaxed_in": "r²SCAN+U+rVV10 (U = 1.7 eV on Mn)", "starting_structure": "a calculated one from the Alexandria database"}, "ground_state": {"method": "r²SCAN+U+rVV10", "program": "dft", "energy_above_hull_meV_per_atom": 41, "magnetic_order": "antiferromagnetic"}, "notes_on_the_results": {"notes": ["Every transition is moved up by 0.52 eV, which makes the least direct gap 3.44 eV, as in HSE06. The band gap in HSE06 is 3.33 eV, and without phonons nothing is absorbed between the two.", "The transition across r²SCAN+U+rVV10's least direct gap is forbidden or nearly so: its Kane energy 2|p|²/m is under 0.01 eV. The first transition at that point whose mean Kane energy is 1 eV or more lies 0.67 eV higher.", "The polarisations' onsets lie close together: their spread, from where one reaches 1 per μm to where all do, is 0.05 eV.", "Up to 10 eV, the mean ε₂, smoothed by 0.1 eV, has peaks of 3.6 at 4.3 eV, 3.0 at 5.1 eV, 3.1 at 6.0 eV and 2.7 at 8.1 eV.", "The order of its spins splits polarisations that the given structure makes alike, so the spread of the onsets is unsure, and the birefringence may owe something to that order."]}, "run_times": {"this_property": ["HSE06 single point with band energies (20 atoms, 16 k-points, bands at 2 k-points, spin-polarised): 48 s on 16 vCPUs (Intel Xeon).", "r²SCAN+U+rVV10 single point with independent-particle optics (20 atoms, 64 k-points, 202 bands, k·p interpolation between the k-points, spin-polarised): 81 s on 16 vCPUs (Intel Xeon).", "r²SCAN+U+rVV10 single point with independent-particle optics (20 atoms, 64 k-points, 1 k-point for the optics, 54 empty bands, spin-polarised): 18 s on 16 vCPUs (AMD EPYC).", "Together these used 39 vCPU-minutes."]}}